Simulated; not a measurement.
{"formula": "Ba3V1.3Nb0.7O8", "space_group": "R-3m", "property": "random alloy", "of": {"alloy": "Ba3(V1-xNbx)2O8", "x": 0.35}, "method": {"name": "r²SCAN on a special quasirandom cell of 130 atoms, at 0 K and without the entropy of mixing; the gap is HSE06's without spin–orbit coupling, self-consistent on one k-point, plus what a dense mesh adds in the end members, and with degenerate band edges averaged", "program": "The DFT code, and icet 4.0 for the arrangement", "known_error": "In our tests on 35 oxides of early transition metals to which it gave over 4 eV, HSE06's gap was always wider than the measured one, mostly an edge of absorption, by 1.0 eV on average; in 15 alloys, mostly of tetrahedral semiconductors, its bowing was 0.2 eV off on average."}, "notes": ["A point with no name holds a band edge of an end member, and in the alloy may lie on a valley's slope.", "In our tests two codes' mixing energies differed by up to 1.3 meV per atom, which here would be 0.04 eV in the interaction parameter.", "The distances are means over each shared site's 4 nearest atoms.", "The formation energy is relative to bcc Ba, bcc Nb, bcc V and O₂ molecules.", "Our list of phases has no other structure of this formula, so none was compared.", "Coordinates of k are in the reciprocal axes of the conventional cell."], "values": {"band_gap_eV": 5.47, "band_gap_with_spin_orbit_eV": 5.46, "gap_type": "indirect", "valence_top_at": "zone-boundary point k = (0, 0, 1.5)", "conduction_bottom_at": "zone-boundary point k = (0.5, 0, 0.5)", "least_direct_gap_eV": 5.67, "gaps_to_the_conduction_edge_at_other_points_eV": {"near k = (0.42, 0, 0.93)": 5.54, "Γ": 5.68, "zone-boundary point k = (0, 0.5, 1)": 5.7}, "bowing_at_this_x_eV": 1.33, "end_members_gaps_in_this_structure_eV": {"Ba3V2O8": 5.38, "Ba3Nb2O8": 6.14}, "mixing_energy_meV_per_atom": 3.0, "interaction_parameter_eV_per_shared_site": 0.086, "formation_energy_eV_per_atom": -3.148, "density_g_per_cm3": 5.23, "volume_Å3_per_atom": 16.41, "volume_above_vegards_law_percent": -0.1, "mean_nearest_neighbour_distances_Å": {"V–O": 1.71, "Nb–O": 1.85}}, "structure": {"cell": {"a": 5.884, "c": 21.341}, "sites": [["Ba", "3a", 0, 0, 0], ["Ba", "6c", 0, 0, 0.2033], [{"V": 0.65, "Nb": 0.35}, "6c", 0, 0, 0.4065], ["O", "6c", 0, 0, 0.3249], ["O", "18h", 0.1628, 0.8372, 0.5656]], "relaxed_in": "r²SCAN", "starting_structure": "one between the relaxed Ba3V2O8 and Ba3Nb2O8, both begun in the structure of Ba3V2O8, which is a measured one from the Crystallography Open Database"}, "ground_state": {"method": "r²SCAN", "program": "dft", "energy_above_hull_meV_per_atom": 11}, "notes_on_the_results": {"notes": ["The bowing is of the gap from zone-boundary point k = (0, 0, 1.5) to zone-boundary point k = (0.5, 0, 0.5), which is 5.38 eV in Ba3V2O8 and 6.50 in Ba3Nb2O8.", "By a learned potential, Ba3Nb2O8 would distort in this structure and gain 2 meV per atom. Its energy and volume leave that out, while the alloy's cell was free to distort, so the mixing energy may be too low, and the departure from Vegard's law may be the distortion's.", "Among measured and predicted phases the hull is of Ba3V2O8 (R-3m), Ba5Nb4O15 (P-3m1) and Ba4Nb2O9 (P6_3/m), and lies 8 meV per atom below the end members in this structure, from which the mixing energy is taken.", "The structure is the supercell's average, in Ba3V2O8's symmetry, and the atoms lie up to 0.31 Å from its sites. A learned potential took the relaxation's first steps, and DFT finished it."]}, "run_times": {"this_property": ["r²SCAN single point, 7 runs (13 atoms): from 4 s (196 k-points) to 12 s (80 k-points) on 4 vCPUs, summing to 69 s.", "r²SCAN relaxation, 3 runs (13 atoms): from 11 s to 17 s (both of those: 50 k-points, 6 steps) on 4 vCPUs, summing to 40 s.", "r²SCAN relaxation (130 atoms, 2×2×2 k-mesh, 6 steps): 2.5 min on 16 vCPUs (AMD EPYC).", "r²SCAN single point with band energies, 7 runs (13 atoms): from 5 s (10 k-points, bands at 5 k-points) to 27 s (4×4×4 k-mesh, bands at 49 k-points) on 4 vCPUs, summing to 95 s.", "r²SCAN single point with band energies (130 atoms, 1 k-point, bands at 11 k-points): 74 s on 16 vCPUs (AMD EPYC).", "The learned potential PET-MAD, first guess at the structure, which DFT may not use (13 atoms): 16 s on 4 vCPUs (AMD EPYC).", "The learned potential PET-MAD, relaxations of the shaken end members, with the choice of their supercell (130 atoms): 2.7 min on 4 vCPUs (Intel Xeon).", "HSE06 single point with band energies, 4 runs (13 atoms, bands at 5 k-points): from 15 s (25 k-points) to 32 s (10 k-points) on 16 vCPUs (AMD EPYC), summing to 99 s.", "icet and the learned potential PET-MAD, search for a special quasirandom structure, and its relaxation to start DFT from (130 atoms): 1.9 min on 4 vCPUs (Intel Xeon).", "r²SCAN+SOC single point with band energies, 2 runs (13 atoms, 10 k-points, bands at 5 k-points): 14 to 15 s each on 4 vCPUs (AMD EPYC).", "HSE06 single point with unfolded bands (130 atoms, 1 k-point, bands at 5 k-points): 52 min on 32 vCPUs (AMD EPYC).", "Together these used 30 vCPU-hours.", "Its runs, timed or not, include those on its pure end members."]}}